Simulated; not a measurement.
{"formula": "Ti4Pt2Ga5", "space_group": "P2/m", "property": "Bader charges", "method": {"name": "r²SCAN, with Bader's analysis of the density", "program": "our DFT code", "known_error": "In our tests on over 100 crystals, our DFT code's and VASP's mean charges of an element differed by 0.01 e in the median, and by about 0.3 e at most, in perchlorates, where our DFT code's match a calculation with all the electrons."}, "notes": ["Sites are numbered by element in the order of the structure's list, and are given only where an element's atoms differ by 0.05 e or more.", "A Bader charge is not an oxidation state: in a salt it's usually smaller, and in an alloy it also counts how the atoms share the space.", "Our own script averages the atoms' charges, and gives any maximum of the density on a bond between two like atoms of a non-metal or metalloid to those atoms.", "Electrons between the atoms, as in an electride, count as an atom's unless the density has a maximum there.", "The values leave out spin–orbit coupling.", "The remaining notes are on the crystal's structure and ground state.", "r²SCAN can give a metal moments that are too large, or that the real one lacks, and can choose the wrong order."], "structure": {"cell": {"a": 6.792, "b": 2.849, "c": 9.006, "beta": 94.41}, "sites": [["Ti", "2m", 0.2264, 0, 0.5553], ["Ti", "2m", 0.3295, 0, 0.1092], ["Pt", "2n", 0.4342, 0.5, 0.3547], ["Ga", "1b", 0, 0.5, 0], ["Ga", "2n", 0.0549, 0.5, 0.3022], ["Ga", "2n", 0.3125, 0.5, 0.8422]], "relaxed_in": "r²SCAN", "starting_structure": "a calculated one from the Alexandria database"}, "values": {"mean_charges_e": {"Ti": 1.28, "Pt": -1.38, "Ga": -0.47}, "charges_of_unlike_sites_e": {"Ti1": 1.3, "Ti2": 1.25, "Ga1": -0.57, "Ga2": -0.47, "Ga3": -0.43}, "mean_basin_volumes_Å3": {"Ti": 10.9, "Pt": 20.5, "Ga": 17.8}}, "ground_state": {"method": "r²SCAN", "program": "our DFT code", "energy_above_hull_meV_per_atom": 68, "magnetic_order": "antiferromagnetic"}, "run_times": {"this_property": ["Our DFT code, r²SCAN single point with Bader charges (22 atoms, 270 k-points, spin-polarised): 2.3 min on 16 vCPUs (AMD EPYC)."]}}